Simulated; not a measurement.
{"formula": "Sc8CoIn3", "space_group": "P6_3mc", "property": "relaxed structure and formation energy", "method": {"name": "r²SCAN", "program": "dft", "known_error": "On magnetic metals in our tests, it missed measured formation enthalpies by 0.08 eV per atom and volumes by 2% on average. Its competing phases and elements may have used any of our builds. Put on one zero, their energies agreed within 0.13 meV per atom in nine of ten, but about one magnetic run in fifty ended in another state."}, "notes": ["A learned potential took the relaxation's first steps, and DFT finished it. No distortion of lower symmetry was looked for, except any that an order of spins or orbitals brings, so the crystal may be unstable against one.", "The hull is built from a list of measured and predicted phases of these elements, in the same method. Most of those were relaxed by a learned potential and then loosely by DFT, which in a few left the potential's cell as it was.", "In our tests the cohesive energies of 22 transition metals missed by 0.4 eV per atom on average, and a compound carries its elements' errors in proportion.", "The states at the Fermi level are averaged over about 0.1 eV.", "A label such as Sc1 counts that element's sites, in the structure's order.", "The formation energy is relative to hcp Sc (ferromagnetic in r²SCAN, unlike the real metal; the moments lower that metal by about 40 meV per Sc atom), ferromagnetic fcc Co (lower in r²SCAN than its usual form) and tetragonal In.", "Our list of phases has no other structure of this formula, so none was compared.", "r²SCAN puts the magnetic metals Cr, Fe and Co too low in energy beside many of their compounds, so one that has been made can seem unstable, most of all where that element is among its competing phases. In our tests, the formation energies of CoSb, Co₂P, Zr₂Co, HfCo₂, FeGe, FeSi and Cr₃Si lay about 0.1 to 0.2 eV per atom above measured ones, but those of Pt's alloys with Cr or Fe (CrPt₃, FePt, FePt₃ and Fe₃Pt) lay about as far below.", "r²SCAN can give a metal moments that are too large, or that the real one lacks, and can choose the wrong order."], "caution": "Some of these results are doubtful; see the notes after them.", "values": {"formation_energy_eV_per_atom": -0.425, "energy_above_hull_meV_per_atom": 0, "cohesive_energy_eV_per_atom": 4.1, "band_gap_eV": 0.0, "states_at_fermi_level_per_eV_per_atom": 0.21, "unenhanced_sommerfeld_coefficient_mJ_per_K2_per_mol_of_atoms": 0.5, "density_g_per_cm3": 4.79, "volume_Å3_per_atom": 22.04, "magnetic_order": "antiferromagnetic", "kind_of_order_is_decided_in_this_method": false, "net_moment_μB_per_formula_unit": 0.0, "dimensions_of_bonding": 3, "is_polar": true, "nearest_neighbours_Å": {"Sc–Co": 2.53, "Sc–In": 2.9}, "neighbours": {"Sc1": "6 In (3 at 3.17 and 3 at 3.20 Å) and 8 Sc (2 at 3.24, 3 at 3.36 and 3 at 3.51 Å)", "Sc2": "1 Co at 2.53 Å, 3 In at 3.01 Å and 9 Sc (3 at 3.34, 3 at 3.40 and 3 at 3.41 Å)", "Sc3": "1 Co at 2.61 Å, 4 In (2 at 2.90, 1 at 3.06 and 1 at 3.45 Å) and 7 Sc at 3.06 to 3.51 Å [distorted anticuboctahedron]", "Sc4": "1 Co at 2.69 Å, 8 Sc at 3.06 to 3.41 Å and 4 In (2 at 3.07 and 2 at 3.52 Å)", "Co": "7 Sc (1 at 2.53, 3 at 2.61 and 3 at 2.69 Å)", "In": "11 Sc at 2.90 to 3.52 Å"}, "lowest_mixture_of_other_formulas": [{"formula": "Sc2In", "space_group": "P6_3/mmc", "share_of_atoms": 0.5, "formation_energy_eV_per_atom": -0.477, "structure_is_from": "the Materials Project"}, {"formula": "Sc3In", "space_group": "P6_3/mmc", "share_of_atoms": 0.333, "formation_energy_eV_per_atom": -0.382, "structure_is_from": "the Materials Project"}, {"formula": "ScCo", "space_group": "Pm-3m", "share_of_atoms": 0.167, "formation_energy_eV_per_atom": -0.295, "structure_is_from": "the Materials Project"}], "energy_above_that_mixture_meV_per_atom": -10}, "structure": {"cell": {"a": 9.706, "c": 6.484}, "sites": [["Sc", "2a", 0, 0, 0], ["Sc", "2b", "1/3", "2/3", 0.102], ["Sc", "6c", 0.1798, 0.8202, 0.7756], ["Sc", "6c", 0.469, 0.531, 0.4923], ["Co", "2b", "1/3", "2/3", 0.7125], ["In", "6c", 0.1633, 0.8367, 0.245]], "relaxed_in": "r²SCAN", "before_relaxation": {"source": "a guess, made by putting other elements into another crystal's structure, and relaxing or resizing it with learned potentials", "space_group": "P6_3mc", "cell": {"a": 9.722, "c": 6.515}, "sites": [["Sc", "2a", 0, 0, 0], ["Sc", "2b", "1/3", "2/3", 0.1002], ["Sc", "6c", 0.1784, 0.8216, 0.7758], ["Sc", "6c", 0.4688, 0.5312, 0.4955], ["Co", "2b", "1/3", "2/3", 0.7168], ["In", "6c", 0.1646, 0.8354, 0.2458]]}}, "notes_on_the_results": {"notes": ["The relaxed crystal is itself among the listed phases, one built by analogy with a form of Lu₈CoIn₃.", "The magnetic order is undecided, since the lowest states are too close to rank with confidence."]}, "run_times": {"relaxation_and_ground_state": ["The learned potential PET-OMat, first guess at the structure, which DFT may not use (24 atoms): 8 s on 4 vCPUs (AMD EPYC).", "r²SCAN single point, 2 runs (24 atoms): 42 s (96 k-points, light settings) and 1.9 min (36 k-points, spin-polarised) on 4 vCPUs (AMD EPYC).", "r²SCAN single point, 7 runs (spin-polarised): from 36 s (24 atoms, 96 k-points, light settings) to 2.8 min (48 atoms, 100 k-points) on 16 vCPUs, summing to 11 min.", "r²SCAN relaxation (24 atoms, 96 k-points, spin-polarised, 5 steps): 88 s on 16 vCPUs (AMD EPYC).", "r²SCAN single point with band energies (48 atoms, 100 k-points, bands at 63 k-points, spin-polarised): 5.2 min on 16 vCPUs (AMD EPYC).", "Together these used 4.8 vCPU-hours."]}}